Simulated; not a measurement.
{"formula": "Ba3YTi2O9", "space_group": "P-3m1", "property": "relaxed structure and formation energy", "method": {"name": "r²SCAN", "program": "dft", "known_error": "On oxides and halides in our tests, it missed measured formation enthalpies by 0.07 eV per atom and volumes by 1% on average. Its competing phases and elements may have used any of our builds. Put on one zero, their energies agreed within 0.13 meV per atom in nine of ten, but about one magnetic run in fifty ended in another state."}, "notes": ["A learned potential took the relaxation's first steps, and DFT finished it. No distortion of lower symmetry was looked for, except any that an order of spins or orbitals brings, so the crystal may be unstable against one.", "The hull is built from a list of measured and predicted phases of these elements, in the same method. Most of those were relaxed by a learned potential and then loosely by DFT, which in a few left the potential's cell as it was.", "In our tests the cohesive energies of 22 transition metals missed by 0.4 eV per atom on average, and a compound carries its elements' errors in proportion.", "The states at the Fermi level are averaged over about 0.1 eV.", "A label such as Ba1 counts that element's sites, in the structure's order.", "The formation energy is relative to bcc Ba, hcp Y (ferromagnetic in r²SCAN, unlike the real metal; the moments lower that metal by about 40 meV per Y atom), ω-Ti (lower in r²SCAN than its usual form) and O₂ molecules.", "Our list of phases has no other structure of this formula, so none was compared.", "r²SCAN can give a metal moments that are too large, or that the real one lacks, and can choose the wrong order."], "caution": "Some of these results are doubtful; see the notes after them.", "structure": {"cell": {"a": 5.834, "c": 7.204}, "sites": [["Ba", "1a", 0, 0, 0], ["Ba", "2d", "1/3", "2/3", 0.32], ["Y", "1b", 0, 0, 0.5], ["Ti", "2d", "1/3", "2/3", 0.828], ["O", "3e", 0.5, 0, 0], ["O", "6i", 0.1767, 0.8233, 0.6842]], "relaxed_in": "r²SCAN", "before_relaxation": {"source": "a calculated one from the Alexandria database", "space_group": "P-3m1", "cell": {"a": 5.895, "c": 7.278}, "sites": [["Ba", "1a", 0, 0, 0], ["Ba", "2d", "1/3", "2/3", 0.3178], ["Y", "1b", 0, 0, 0.5], ["Ti", "2d", "1/3", "2/3", 0.8282], ["O", "3e", 0.5, 0, 0], ["O", "6i", 0.1767, 0.8233, 0.6841]]}}, "values": {"formation_energy_eV_per_atom": -3.285, "energy_above_hull_meV_per_atom": 44, "cohesive_energy_eV_per_atom": 6.3, "band_gap_eV": 0.0, "states_at_fermi_level_per_eV_per_atom": 0.33, "unenhanced_sommerfeld_coefficient_mJ_per_K2_per_mol_of_atoms": 0.79, "density_g_per_cm3": 5.79, "volume_Å3_per_atom": 14.16, "magnetic_order": "ferromagnetic", "kind_of_order_is_decided_in_this_method": false, "net_moment_μB_per_formula_unit": 1.0, "dimensions_of_bonding": 3, "is_polar": false, "nearest_neighbours_Å": {"Ti–O": 1.89, "Y–O": 2.22, "Ba–O": 2.85}, "neighbours": {"Ba1": "12 O (6 at 2.89 and 6 at 2.92 Å) [BaO₁₂ cuboctahedron]", "Ba2": "12 O (3 at 2.85, 6 at 2.92 and 3 at 3.06 Å) [BaO₁₂ cuboctahedron]", "Y": "6 O at 2.22 Å [YO₆ octahedron]", "Ti": "6 O (3 at 1.89 and 3 at 2.09 Å) [TiO₆ octahedron, uneven bonds]", "O1": "2 Ti at 2.09 Å (180° apart) and 4 Ba (2 at 2.85 and 2 at 2.92 Å)", "O2": "1 Ti at 1.89 Å, 1 Y at 2.22 Å and 4 Ba (1 at 2.89, 2 at 2.92 and 1 at 3.06 Å)"}, "shortest_distances_of_other_pairs_Å": {"Ba–Ti": 3.53, "Ba–Y": 3.6}, "lowest_mixture_of_other_formulas": [{"formula": "Ba6Y2Ti4O17", "space_group": "P6_3/mmc", "share_of_atoms": 0.483, "formation_energy_eV_per_atom": -3.438, "structure_is_from": "the Materials Project"}, {"formula": "BaTiO3", "space_group": "R3m", "share_of_atoms": 0.333, "formation_energy_eV_per_atom": -3.408, "structure_is_from": "the Materials Project"}, {"formula": "BaO2", "space_group": "I4/mmm", "share_of_atoms": 0.1, "formation_energy_eV_per_atom": -2.087, "structure_is_from": "the Materials Project"}, {"formula": "Y2O3", "space_group": "Ia-3", "share_of_atoms": 0.083, "formation_energy_eV_per_atom": -3.871, "structure_is_from": "the Materials Project"}], "energy_above_that_mixture_meV_per_atom": 44}, "notes_on_the_results": {"notes": ["Through its 12 O, Ba1 shares faces with 6 Ba, 2 Y and 6 Ti, and corners with 12 Ba. Through its 12 O, Ba2 shares faces with 6 Ba, 3 Y and 5 Ti, and corners with 12 Ba. Through its 6 O, Y shares faces with 8 Ba, and corners with 6 Ti. Through its 6 O, Ti shares faces with 8 Ba, and corners with 3 Y and 3 Ti (Ti–O–Ti 180°).", "The magnetic order is undecided, since the lowest states are too close to rank with confidence.", "Its Fermi level lies about 0.2 eV below a gap of about 2.9 eV, with 1 hole between them for every 15 atoms. The crystal's carriers and moments are those of holes in its anions' p bands. A functional without exact exchange spreads such holes too far, and so can a hybrid on the same symmetric structure. A real crystal would probably trap them, on single anions or in bonds between two, and not be a magnetic metal."]}, "run_times": {"relaxation_and_ground_state": ["The learned potential PET-MAD, first guess at the structure, which DFT may not use (15 atoms): 14 s on 4 vCPUs (AMD EPYC).", "r²SCAN single point, 4 runs (15 atoms): from 11 s (144 k-points, light settings) to 16 s (144 k-points, spin-polarised, light settings) on 4 vCPUs (AMD EPYC), summing to 58 s.", "r²SCAN single point, 8 runs (spin-polarised): from 12 s to 44 s (both of those: 30 atoms, 72 k-points, light settings) on 16 vCPUs (AMD EPYC), summing to 3.1 min.", "r²SCAN relaxation (15 atoms, 243 k-points, spin-polarised, 6 steps): 17 s on 16 vCPUs (AMD EPYC).", "r²SCAN single point with band energies, 2 runs (15 atoms, 486 k-points, spin-polarised): 18 s (bands at 18 k-points) and 27 s (bands at 117 k-points) on 16 vCPUs (AMD EPYC).", "Together these used 71 vCPU-minutes."]}}